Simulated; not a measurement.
{"title": "A matched pair for the selective deposition of Ru: Ru(tmm)(CO)₃, with Si(nPr)(OMe)₃ as the inhibitor, on oxidised TiN and on SiO₂", "precursor": "Ru(tmm)(CO)₃ [tricarbonyl(trimethylenemethane)ruthenium]", "inhibitor": "Si(nPr)(OMe)₃ [trimethoxy(propyl)silane]", "co-reactant": "H₂ [hydrogen]", "series": ["Selective deposition: Ru(tmm)(CO)₃ [tricarbonyl(trimethylenemethane)ruthenium], after Si(nPr)(OMe)₃ [trimethoxy(propyl)silane], on two surfaces. The first is each member in turn, and the second is amorphous SiO₂ with 4.1 OH per nm²", "Selective deposition: Ru(tmm)(CO)₃ [tricarbonyl(trimethylenemethane)ruthenium], after each inhibitor, on two surfaces. The first is TiN(111), with a full layer of O in the places of the next N, and H on one O in three, and the second is amorphous SiO₂ with 4.1 OH per nm²"], "method": "Plane-wave PAW DFT, on periodic slabs. Learned potentials quenched any glass and proposed the poses and paths, and r²SCAN+rVV10 refined the lowest, so it gives the structures, bond lengths and charges. The other functionals' energies are single points on those structures, with hybrids only where the slab has a gap. A lower pose or path may exist, and only a few sorts of first reaction were searched. On a layer those were up to three sorts at what is left of the surface, and one attack on the inhibitor.", "known_errors": "Such calculations failed our test of whether they predict a measured selectivity. A kinetic rule, which we fixed beforehand, turned their energies into a call of growth on one surface, on the other, or with no selectivity. It was right for 22 of 50 published cases (44%), where always saying “no selectivity” is right for 25. Of the 25 selective cases it got 6 and had 3 backwards, and it called 9 of the other 25 selective. Where all the functionals agreed it was right for 19 of 38. On 24 further cases it got 11, as does that same guess. This tests the slabs, the energies and that rule together, and says nothing of any one energy's accuracy. The simpler comparisons of rates that are given here weren't tested themselves, and neither they nor the methods' agreement should be read as a forecast of whether or where a film grows. Each surface is one small, ideal patch, which is taken to stay as it is. A rate is that of the most reactive site that was found, however scarce, so a face with few such sites can seem as reactive as one with many. Steps, grain boundaries, dirt, later reactions, the precursor's decomposition in the gas and the growth of nuclei are left out, so a ratio of first steps' rates isn't a film's selectivity. This method's transition states missed our check against measurements: r²SCAN+rVV10 put 18 of 19, mostly of small molecules on silicon and metals, lower against the gas than experiments do, and was off by 0.38 eV on average (76% of their mean size, or 3.7 decades in a rate at 250 °C), and rev-vdW-DF2 by 0.30 eV (59%). A second check judged r²SCAN+rVV10's mean errors by pass marks that we fixed beforehand. Its measurements are mostly of small molecules, and its desorptions mostly of weakly bound ones, near 200 K. The 55 free-energy barriers to desorption from metals were 22% off, mostly too high, which passes, but is no better than guessing one value for all (rev-vdW-DF2 was 30% off, mostly too low, and misses). Without Au and Ag r²SCAN+rVV10's error is 32%, which would miss. The 31 on bare oxides and graphite were 18% off, which passes (rev-vdW-DF2 was 29% off, and misses). The 20 prefactors of desorption were 1.5 decades off, mostly too high, which only just passes, but is no better than guessing one value for all. The 16 free-energy barriers to a first reaction on metals were 26% off, mostly too low, which misses (rev-vdW-DF2 was 26% off, mostly too low, and misses). The 14 free-energy barriers to a layer's decomposition on metals were 51% off, mostly too high, which misses, and is no better than guessing one value for all (rev-vdW-DF2 was 50% off, and misses). The worst was four times too high, in a perfect layer that left its fragments no free site, and 3 more layers gave no value. The 10 chances that a precursor reacts at a collision were 4.2 decades off, too high in 8, which misses, and is no better than guessing one value for all (rev-vdW-DF2 was 4.0 decades off, too high in 8, and misses). About half of those references are our estimates from the dose that saturates a face, whereas the calculation is for its best site. The 12 chances that H₂ or CH₄ reacts at a collision with a metal were 1.6 decades off, too high in 12, which passes (rev-vdW-DF2 was 1.0 decades off, too high in 10, and passes). The 43 full layers' densities were 27% off, which misses. On metals the outcome was right for 42 of 43 molecules that react on heating, and 18 of 27 that leave whole, which misses. Another 5 of its slowest cases hadn't ended. No rate was checked for a precursor of Mo, Ru or Hf, on a native oxide, or for any precursor on a layer. Our oxidised TiN ends in a closed, ordered layer, in which each O is bonded to three Ti, with no terminal OH or open Ti. In r²SCAN+rVV10 at 250 °C, eight inhibitors reacted 3 to 26 decades more slowly on it than on our amorphous TiO₂, so a real, disordered oxide on TiN may be far more reactive. The SiO₂ slab isn't in its lowest form. The values here count from the slab as it was prepared, unless they say otherwise.", "definitions": "Energies are electronic ones, in eV, with no zero-point term. A binding energy, a top and a reaction energy count from the surface and the molecule apart, and are negative where they lie lower. A reaction's top is its highest saddle, or what stands in for one, and its products may lie higher still. Its barrier is that top above the whole molecule's bound state, as it's given. No barrier was searched between that state and the gas or a path's start, so the desorption barrier is taken as the binding's size. A reaction's values are those of the site where its path was followed, and its product may lie lower at another. A table of the fastest reaction's rates takes each method's own fastest at each temperature. But on a layer each reaction's way in from the gas was followed too, and gives the top where it's the harder step. A layer's loss counts from the intact layer, with any co-reactant apart. It's that of one of the better-held molecules, so a weaker one may go sooner, and the last ones later. A method that has no value for it is given r²SCAN+rVV10's in the fates. Those and the uptakes are a freshly dosed layer's, before any co-reactant. A star marks what is bound to the surface, and ·H a molecule or ligand that has taken up a hydrogen.", "rates": {"about": "Rates are by transition-state theory, from each named method's energies on r²SCAN+rVV10's structures, with a value for each temperature. The spread is the range of the methods' logarithms. rev-vdW-DF2 and optB88-vdW are close kin, so their agreement shows little. Gases are ideal, with their translation, rigid rotation, symmetry number and spin. Calculated vibrations are r²SCAN+rVV10's harmonic ones, of the whole molecule and of the surface's light atoms that it engages. A small imaginary one counts as real, and any under 50 cm⁻¹ is raised to that. Estimated vibrations come from a rule of ours, which turns a gas's rigid motions into soft vibrations and is fitted to calculated ones, so their prefactors are only typical ones. On 919 calculated states, most of them outside that fit, it misses the free energy's thermal part by 12% on average (about 13-fold in a rate at 280 °C), and by far more with bulky ligands, so it's shifted to match a like calculated state where there is one. For a bulky precursor that is bonded or reacting on an insulator's layer, that shift instead comes from fits of ours to how tightly its structure is held, made on about 4,000 calculated states. With each face left out in turn, they miss those states' thermal part by 5% on average (about threefold in a rate at 250 °C). They're less sure in the most crowded states, and at a top that is no saddle. On a conductor's layer the same fits are used, and are less sure, since they were made on insulators. They're corrected there by half of their mean miss on the clean face, for that precursor or else for others. Every site is taken to cover 0.2 nm², to match the calculated one, to ignore its neighbours and to trap each molecule that strikes it while it's empty. Desorption follows from that by detailed balance. “At once” marks a constant over kT/h, about 10¹³ s⁻¹, where this theory fails and no spread is given. A reaction's rate is how fast an unreacted site is converted for good, if that were its only reaction. A product can fall back until its by-product leaves, or until a further step uses it up, which is assumed to take a second. Only the time that a site spends unreacted is counted, so a rate can exceed that step's. A layer's group that leaves as a molecule counts as lost only once it's in the gas. The rate includes the wait for a molecule, so it can't exceed the collisions, and methods that all reach that limit may still differ on the barrier. Tunnelling, other conformers and a weakly bound molecule's free gliding are left out, so the spread isn't the whole error. These are single steps on an ideal face, and not rates of growth.", "celsius": [150, 250, 350], "pressures_Pa": {"precursor": 10, "inhibitor": 100, "co-reactant": 100}}, "surfaces": {"oxidised TiN": {"is": "TiN(111), with a full layer of O in the places of the next N, and H on one O in three", "note": "The full, ordered layer is an idealised ending.", "work_function_eV": {"r²SCAN+rVV10": 3.53}}, "SiO₂": {"is": "amorphous SiO₂ with 4.1 OH per nm²", "note": "This is one patch of 1.5 nm² of one glass, whose sites differ from each other and from other patches'. It has strained small rings, and hollows about 5 Å deep.", "its_form_here": "These are the values of another form of the surface, 0.02 eV below the prepared one in r²SCAN+rVV10, to which it relaxed once a molecule was taken off.", "slab's_band_edges_from_the_vacuum_eV": {"r²SCAN+rVV10": {"highest_filled": -7.92, "lowest_empty": -1.73}, "HSE06-D3(BJ)": {"highest_filled": -8.86, "lowest_empty": -1.55}}}}, "precursor_on_the_clean_surfaces": {"SiO₂": {"whole_molecule": {"held_by": "1 hydrogen bond between its O and the face's H", "shortest_distances_Å": {"its O to the face's H": 2.04}, "bader_charge_of_the_bound_molecule_e": 0.04, "binding_energy_eV": {"r²SCAN+rVV10": -0.86, "rev-vdW-DF2": -0.73, "optB88-vdW": -1.06, "HSE06-D3(BJ)": -0.93, "ωB97M-V": -0.89, "spread": "0.33 eV (38%)"}, "vibrations": "calculated", "desorption": {"log10_prefactor_per_second_at_250_C": 17.6, "log10_rate_constant_per_second": {"r²SCAN+rVV10": [8.8, 10.5, 11.6], "rev-vdW-DF2": [10.3, 11.7, 12.7], "optB88-vdW": [6.3, 8.5, 9.9], "HSE06-D3(BJ)": [7.9, 9.8, 11.0], "ωB97M-V": [8.4, 10.2, 11.4], "spread": [4.0, 3.2, 2.8]}}}, "fastest_reaction_by_r²SCAN+rVV10_at_250_C": {"equation": "O–H* + Ru(tmm)(CO)₃ → O–Ru(CO)₃(tmm·H)*", "doubts": ["Some of these results are doubtful; see the notes after them."], "sort": "addition of the face's O–H to its tmm ligand and its Ru", "lengths_at_its_top_Å": {"O–H, parting": 1.51, "H–C, forming": 1.3, "Ru–O, forming": 3.41}, "bader_charge_of_the_gas's_atoms_at_its_end_e": 0.73, "vibrations": "calculated", "log10_prefactor_per_second_at_250_C": 12.0, "notes_on_the_results": {"doubts": ["By r²SCAN+rVV10 at 250 °C its product mostly falls back, so its rate rests on the assumed further step, and would be higher if that is quicker.", "Its reaction energy is that of a lower form of the product, to which no way was calculated."]}}, "other_reactions": [{"equation": "Ru(tmm)(CO)₃ → Ru(tmm)(CO)₂* + CO", "doubts": ["Some of these results are doubtful; see the notes after them."], "r²SCAN+rVV10": {"reaction_energy_with_the_by_product_in_the_gas_eV": 0.93}, "notes_on_the_results": {"doubts": ["Its saddle is very loose, or another motion's."]}}]}}, "inhibitor_on_the_clean_surfaces": {"oxidised TiN": {"cell": "0.93 nm², 112 atoms before the gas, 3×3 k-points and 540 eV", "doubts": ["Some of these results are doubtful; see the notes after them."], "whole_molecule": {"held_by": "2 hydrogen bonds between its O and the face's H", "shortest_distances_Å": {"its O to the face's H": 1.64}, "bader_charge_of_the_bound_molecule_e": 0.06, "binding_energy_eV": {"r²SCAN+rVV10": -1.26, "rev-vdW-DF2": -1.17, "optB88-vdW": -1.44, "spread": "0.27 eV (21%)"}, "vibrations": "calculated", "desorption": {"log10_prefactor_per_second_at_250_C": 19.4, "log10_rate_constant_per_second": {"r²SCAN+rVV10": [5.5, 8.2, 10.0], "rev-vdW-DF2": [6.6, 9.0, 10.7], "optB88-vdW": [3.4, 6.4, 8.5], "spread": [3.2, 2.6, 2.2]}}}, "fastest_reaction_by_r²SCAN+rVV10_at_250_C": {"equation": "O–H* + Si(nPr)(OMe)₃ → O–Si(nPr)(OMe)₂* + MeOH", "sort": "exchange of its OMe with the face's O–H", "lengths_at_its_top_Å": {"O–H, parting": 1.03, "Si–O, parting": 1.71, "H–O, forming": 1.41, "Si–O, forming": 2.06}, "reaction_energy_with_the_by_product_in_the_gas_eV": {"r²SCAN+rVV10": -0.77, "rev-vdW-DF2": -0.69, "optB88-vdW": -0.91, "spread": "0.22 eV (29%)"}, "desorption_barrier_of_the_by_product_eV": {"r²SCAN+rVV10": 0.61, "rev-vdW-DF2": 0.57, "optB88-vdW": 0.67, "spread": "0.10 eV (16%)"}, "vibrations": "calculated", "log10_prefactor_per_second_at_250_C": 9.5}, "notes_on_the_results": {"doubts": ["One of the face's protons moved to, or well towards, another atom under the bound molecule. The binding includes that, and no barrier to it was searched for."]}}, "SiO₂": {"whole_molecule": {"held_by": "2 hydrogen bonds between its O and the face's H", "shortest_distances_Å": {"its O to the face's H": 1.68}, "bader_charge_of_the_bound_molecule_e": 0.07, "binding_energy_eV": {"r²SCAN+rVV10": -1.42, "rev-vdW-DF2": -1.36, "optB88-vdW": -1.7, "HSE06-D3(BJ)": -1.54, "ωB97M-V": -1.47, "spread": "0.34 eV (24%)"}, "vibrations": "calculated", "desorption": {"log10_prefactor_per_second_at_250_C": 20.5, "log10_rate_constant_per_second": {"r²SCAN+rVV10": [4.8, 7.8, 9.9], "rev-vdW-DF2": [5.6, 8.5, 10.4], "optB88-vdW": [1.5, 5.2, 7.6], "HSE06-D3(BJ)": [3.4, 6.7, 8.9], "ωB97M-V": [4.3, 7.4, 9.5], "spread": [4.1, 3.3, 2.8]}}}, "fastest_reaction_by_r²SCAN+rVV10_at_250_C": {"equation": "O–H* + Si(nPr)(OMe)₃ → O–Si(nPr)(OMe)₂* + MeOH", "sort": "exchange of its OMe with the face's O–H", "lengths_at_its_top_Å": {"O–H, parting": 1.36, "Si–O, parting": 1.78, "H–O, forming": 1.08, "Si–O, forming": 2.09}, "reaction_energy_with_the_by_product_in_the_gas_eV": {"r²SCAN+rVV10": -0.9, "rev-vdW-DF2": -0.85, "optB88-vdW": -1.02, "HSE06-D3(BJ)": -1.0, "ωB97M-V": -0.91, "spread": "0.17 eV (19%)"}, "desorption_barrier_of_the_by_product_eV": {"r²SCAN+rVV10": 0.4, "rev-vdW-DF2": 0.32, "optB88-vdW": 0.43, "HSE06-D3(BJ)": 0.33, "ωB97M-V": 0.39, "spread": "0.11 eV (27%)"}, "vibrations": "calculated", "log10_prefactor_per_second_at_250_C": 12.0}}}, "inhibitor_layers": {"oxidised TiN": {"form": "a layer of SiC₅H₁₃O₂ from Si(nPr)(OMe)₃, held by Si–O bonds, in place of some of the face's H (Si(nPr)(OMe)₃ + H* → SiC₅H₁₃O₂* + CH₄O)", "molecules_in_the_cell": 3, "molecules_per_nm2": 1.8, "height_Å": 4.8, "bonds_to_the_face": {"Si–O": {"for_each_molecule": 1.0, "mean_Å": 1.66}}, "hydrogen_bonds": {"the face's O–H to its O": {"for_each_molecule": 1.3, "mean_Å": 1.71}}, "share_of_the_face_hidden_from_above": 0.82, "widest_opening_from_above_Å": 3.6, "widest_opening_with_one_missing_Å": 6.4, "face's_protons_left_in_the_cell": {"O–H": 4}, "energy_of_adding_the_first_eV": {"r²SCAN+rVV10": -0.8, "rev-vdW-DF2": -0.71, "optB88-vdW": -0.92, "spread": "0.21 eV (26%)"}, "loss_by_heat": {"equation": "C₅H₁₃O₂Si* + H* → C₃H₈ + C₂H₆O₂Si*", "doubts": ["Some of these results are doubtful; see the notes after them."], "reaction_energy_with_the_by_product_in_the_gas_eV": {"r²SCAN+rVV10": 0.55, "rev-vdW-DF2": 0.49, "optB88-vdW": 0.64, "spread": "0.15 eV (27%)"}, "vibrations": "calculated", "log10_rate_per_molecule_per_second": {"r²SCAN+rVV10": [-8.3, -4.1, -1.3], "rev-vdW-DF2": [-7.7, -3.7, -0.9], "optB88-vdW": [-8.1, -4.0, -1.2], "spread": [0.6, 0.4, 0.4]}, "notes_on_the_results": {"doubts": ["A stretch of its way has no located saddle, and a higher one may lie there."]}}, "loss_by_H₂": {"equation": "C₅H₁₃O₃Si* + H₂ → C₅H₁₄O₃Si + H*", "reaction_energy_with_the_by_product_in_the_gas_eV": {"r²SCAN+rVV10": 2.56, "rev-vdW-DF2": 2.38, "optB88-vdW": 2.8, "spread": "0.42 eV (16%)"}, "vibrations": "calculated", "log10_rate_per_molecule_per_second": {"r²SCAN+rVV10": [-25.8, -20.2, -16.3], "rev-vdW-DF2": [-25.7, -20.1, -16.3], "optB88-vdW": [-26.3, -20.6, -16.7], "spread": [0.6, 0.5, 0.4]}}}, "SiO₂": {"form": "a layer of SiC₅H₁₃O₂ from Si(nPr)(OMe)₃, held by Si–O bonds, in place of some of the face's H (Si(nPr)(OMe)₃ + H* → SiC₅H₁₃O₂* + CH₄O)", "molecules_in_the_cell": 4, "molecules_per_nm2": 2.8, "height_Å": 4.7, "bonds_to_the_face": {"Si–O": {"for_each_molecule": 1.0, "mean_Å": 1.64}}, "hydrogen_bonds": {"the face's O–H to its O": {"for_each_molecule": 0.2, "mean_Å": 1.66}}, "share_of_the_face_hidden_from_above": 0.97, "widest_opening_from_above_Å": 0.7, "widest_opening_with_one_missing_Å": 4.2, "face's_protons_left_in_the_cell": {"O–H": 2}, "energy_of_adding_the_first_eV": {"r²SCAN+rVV10": -0.97, "rev-vdW-DF2": -0.94, "optB88-vdW": -1.12, "HSE06-D3(BJ)": -1.1, "ωB97M-V": -1.0, "spread": "0.18 eV (19%)"}, "loss_by_heat": {"equation": "C₅H₁₃O₂Si* + H* → C₃H₈ + C₂H₆O₂Si*", "doubts": ["The step C₅H₁₃O₂Si* + H* → C₃H₈ + C₂H₆O₂Si* uses up a cell's 2 remaining acidic H, so by itself it can take at most 2 of its 4 molecules, and only thins the layer.", "Some of these results are doubtful; see the notes after them."], "reaction_energy_with_the_by_product_in_the_gas_eV": {"r²SCAN+rVV10": -0.63, "optB88-vdW": -0.49, "ωB97M-V": -0.55}, "vibrations": "calculated", "log10_rate_per_molecule_per_second": {"r²SCAN+rVV10": [-17.2, -11.5, -7.6], "rev-vdW-DF2": [-16.5, -10.9, -7.1], "optB88-vdW": [-17.7, -11.9, -8.0], "HSE06-D3(BJ)": [-17.9, -12.1, -8.1], "ωB97M-V": [-19.4, -13.3, -9.1], "spread": [2.9, 2.4, 2.0]}, "notes_on_the_results": {"doubts": ["A stretch of its way has no located saddle, and a higher one may lie there.", "The step C₅H₁₃O₃Si* + H* → C₅H₁₄O₃Si uses up a cell's 2 remaining acidic H, so by itself it can take at most 2 of its 4 molecules, and only thins the layer.", "The layer is crowded, in that its weakest molecule gains 0.3 eV less than a lone one in r²SCAN+rVV10. Any one molecule's loss can relieve that, so a fast loss may only thin the layer."]}}, "loss_by_H₂": {"equation": "C₅H₁₃O₂Si* + H₂ → C₅H₁₄O₂Si + H*", "doubts": ["Some of these results are doubtful; see the notes after them."], "reaction_energy_with_the_by_product_in_the_gas_eV": {"rev-vdW-DF2": 1.87, "optB88-vdW": 2.33, "HSE06-D3(BJ)": 1.99, "ωB97M-V": 2.19}, "vibrations": "calculated", "log10_rate_per_molecule_per_second": {"r²SCAN+rVV10": [-28.0, -22.1, -18.1], "rev-vdW-DF2": [-27.4, -21.6, -17.6], "optB88-vdW": [-28.2, -22.2, -18.2], "HSE06-D3(BJ)": [-28.0, -22.1, -18.0], "ωB97M-V": [-29.0, -22.9, -18.7], "spread": [1.6, 1.3, 1.1]}, "notes_on_the_results": {"doubts": ["This is of H₂'s binding. No bound state of the whole molecule was found.", "The layer is crowded, in that its weakest molecule gains 0.3 eV less than a lone one in r²SCAN+rVV10. Any one molecule's loss can relieve that, so a fast loss may only thin the layer."]}}, "notes_on_the_results": {"doubts": ["By r²SCAN+rVV10 this form wouldn't be taken up in 100 s at 100 Pa and then stay for a second, between 100 and 300 °C, so the layer may not form."]}}}, "precursor_on_a_full_layer": {"oxidised TiN": {"note": "These take the layer as given, though r²SCAN+rVV10 doesn't show it to stay at 350 °C.", "cell": "1.62 nm², with 256 atoms in the slab and its layer, 2×2 k-points and a cutoff of 540 eV", "whole_molecule": {"held_by": "no bond or hydrogen bond, going by distances", "shortest_distances_Å": {"its C to an inhibitor's H": 2.65}, "height_of_its_Ru_above_the_undisturbed_layer's_highest_heavy_atom_Å": 0.6, "bader_charge_of_the_bound_molecule_e": 0.0, "binding_energy_eV": {"r²SCAN+rVV10": -0.64, "rev-vdW-DF2": -0.5, "optB88-vdW": -0.78, "spread": "0.28 eV (44%)"}, "vibrations": "estimated", "desorption": {"log10_prefactor_per_second_at_250_C": 17.6, "log10_rate_constant_per_second": {"r²SCAN+rVV10": [11.2, 12.4, "at once"], "rev-vdW-DF2": ["at once", "at once", "at once"], "optB88-vdW": [9.6, 11.1, 12.1]}}}, "fastest_reaction_by_r²SCAN+rVV10_at_250_C": {"equation": "[C₅H₁₃O₂Si]* + Ru(tmm)(CO)₃ → [C₅H₁₃O₂Si]Ru(tmm)(CO)₂* + CO, where the inhibitor's group is in square brackets", "sort": "an attack at a lone pair of the inhibitor's O", "lengths_at_its_top_Å": {"Ru–C, parting": 2.92, "Ru–O, forming": 2.91}, "reaction_energy_with_the_by_product_in_the_gas_eV": {"r²SCAN+rVV10": 1.31, "rev-vdW-DF2": 1.41, "optB88-vdW": 1.08, "spread": "0.33 eV (25%)"}, "desorption_barrier_of_the_by_product_eV": {"r²SCAN+rVV10": 0.21, "rev-vdW-DF2": 0.14, "optB88-vdW": 0.23, "spread": "0.09 eV (43%)"}, "vibrations": "estimated", "log10_prefactor_per_second_at_250_C": 13.1}}, "SiO₂": {"note": "These take the layer as given, though r²SCAN+rVV10 doesn't show it to stay at 150 or 250 or 350 °C.", "whole_molecule": {"held_by": "no bond or hydrogen bond, going by distances", "shortest_distances_Å": {"its H to an inhibitor's O": 2.31}, "height_of_its_Ru_above_the_undisturbed_layer's_highest_heavy_atom_Å": 2.4, "bader_charge_of_the_bound_molecule_e": -0.01, "binding_energy_eV": {"r²SCAN+rVV10": -0.45, "rev-vdW-DF2": -0.4, "optB88-vdW": -0.62, "HSE06-D3(BJ)": -0.46, "ωB97M-V": -0.5, "spread": "0.22 eV (49%)"}, "vibrations": "estimated", "desorption": {"log10_rate_constant_per_second": {"r²SCAN+rVV10": ["at once", "at once", "at once"], "rev-vdW-DF2": ["at once", "at once", "at once"], "optB88-vdW": [11.5, 12.7, "at once"], "HSE06-D3(BJ)": ["at once", "at once", "at once"], "ωB97M-V": [12.9, "at once", "at once"]}}}, "fastest_reaction_by_r²SCAN+rVV10_at_250_C": {"equation": "[C₅H₁₃O₂Si]* + Ru(tmm)(CO)₃ → [C₅H₁₃O₂Si]Ru(tmm)(CO)₂* + CO, where the inhibitor's group is in square brackets", "doubts": ["Some of these results are doubtful; see the notes after them."], "sort": "an attack at a lone pair of the inhibitor's O", "lengths_at_its_top_Å": {"Ru–C, parting": 2.89, "Ru–O, forming": 2.84}, "reaction_energy_with_the_by_product_in_the_gas_eV": {"r²SCAN+rVV10": 1.23, "rev-vdW-DF2": 1.31, "optB88-vdW": 1.04, "HSE06-D3(BJ)": 1.27, "ωB97M-V": 0.89, "spread": "0.42 eV (34%)"}, "desorption_barrier_of_the_by_product_eV": {"r²SCAN+rVV10": 0.12, "rev-vdW-DF2": 0.07, "optB88-vdW": 0.14, "HSE06-D3(BJ)": 0.09, "ωB97M-V": 0.12, "spread": "0.07 eV (58%)"}, "vibrations": "estimated", "log10_prefactor_per_second_at_250_C": 13.0, "notes_on_the_results": {"doubts": ["Its saddle wasn't followed down to the reactants and the products."]}}}}, "precursor_on_a_layer_with_one_molecule_missing": {"oxidised TiN": {"note": "These take the layer as given, though r²SCAN+rVV10 doesn't show it to stay at 350 °C.", "cell": "1.62 nm², with 236 atoms in the slab and its layer, 2×2 k-points and a cutoff of 540 eV", "whole_molecule": {"held_by": "no bond or hydrogen bond, going by distances", "shortest_distances_Å": {"its C to the face's H": 2.22}, "height_of_its_Ru_above_the_undisturbed_layer's_highest_heavy_atom_Å": 0.2, "bader_charge_of_the_bound_molecule_e": 0.01, "binding_energy_eV": {"r²SCAN+rVV10": -0.83, "rev-vdW-DF2": -0.68, "optB88-vdW": -0.99, "spread": "0.31 eV (37%)"}, "vibrations": "estimated", "desorption": {"log10_prefactor_per_second_at_250_C": 17.6, "log10_rate_constant_per_second": {"r²SCAN+rVV10": [9.0, 10.7, 11.8], "rev-vdW-DF2": [10.8, 12.1, 13.0], "optB88-vdW": [7.1, 9.1, 10.4], "spread": [3.7, 3.0, 2.6]}}}, "other_reactions": [{"equation": "[C₅H₁₃O₂Si]* + Ru(tmm)(CO)₃ → [C₅H₁₃O₂Si]Ru(tmm)(CO)₂* + CO, where the inhibitor's group is in square brackets", "r²SCAN+rVV10": {"reaction_energy_with_the_by_product_in_the_gas_eV": 1.11}}]}, "SiO₂": {"note": "These take the layer as given, though r²SCAN+rVV10 doesn't show it to stay at 150 or 250 or 350 °C.", "whole_molecule": {"held_by": "no bond or hydrogen bond, going by distances", "shortest_distances_Å": {"its H to the face's O": 2.3}, "height_of_its_Ru_above_the_undisturbed_layer's_highest_heavy_atom_Å": -0.2, "bader_charge_of_the_bound_molecule_e": -0.01, "binding_energy_eV": {"r²SCAN+rVV10": -0.84, "rev-vdW-DF2": -0.77, "optB88-vdW": -1.09, "HSE06-D3(BJ)": -0.84, "ωB97M-V": -0.88, "spread": "0.32 eV (38%)"}, "vibrations": "estimated", "desorption": {"log10_prefactor_per_second_at_250_C": 17.6, "log10_rate_constant_per_second": {"r²SCAN+rVV10": [8.9, 10.6, 11.7], "rev-vdW-DF2": [9.7, 11.2, 12.2], "optB88-vdW": [6.0, 8.2, 9.7], "HSE06-D3(BJ)": [8.8, 10.5, 11.6], "ωB97M-V": [8.4, 10.2, 11.4], "spread": [3.7, 3.0, 2.5]}}}, "other_reactions": [{"equation": "O–H* + Ru(tmm)(CO)₃ → O–Ru(CO)₃(tmm·H)*", "doubts": ["Some of these results are doubtful; see the notes after them."], "r²SCAN+rVV10": {"reaction_energy_eV": -0.36}, "notes_on_the_results": {"doubts": ["At 250 °C its product mostly falls back.", "Its saddle wasn't followed down to the reactants and the products."]}}, {"equation": "[C₅H₁₃O₂Si]* + Ru(tmm)(CO)₃ → [C₅H₁₃O₂Si]Ru(tmm)(CO)₂* + CO, where the inhibitor's group is in square brackets", "doubts": ["Some of these results are doubtful; see the notes after them."], "r²SCAN+rVV10": {"reaction_energy_with_the_by_product_in_the_gas_eV": 1.01}, "notes_on_the_results": {"doubts": ["Its saddle wasn't followed down to the reactants and the products."]}}]}}, "run_times": {"about": "Measured hours of all the calculations that this pair draws on, most of which other records share. A card is a GPU.", "programs": ["dft", "dft", "PET-MAD-S 1.6.0", "dft-python", "simple-dftd3 1.7"], "r²SCAN+rVV10": {"core_hours": 3201.63, "card_hours": 0.25}, "rev-vdW-DF2": {"core_hours": 472.94}, "optB88-vdW": {"core_hours": 401.36}, "HSE06-D3(BJ)": {"core_hours": 3.44, "card_hours": 0.26}, "ωB97M-V": {"core_hours": 17.34, "card_hours": 0.55}, "searches, and other runs": {"core_hours": 1400.49, "card_hours": 0.32}}}